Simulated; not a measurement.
{"formula": "Ta2O5", "space_group": "C2/c", "property": "point defect", "of": {"defect": "Y on Ta's site"}, "method": {"name": "r²SCAN supercell at one k-point, searched from several starting structures in PBEsol, corrected for its size, and set against HSE06's band edges, with the energies of the states that are stable or nearly so from a larger supercell of 168 atoms", "program": "VASP 6.6.1, with our DFT code for the band edges and the permittivity, and pydefect 0.10.1 for the correction", "known_error": "This sort of defect wasn't checked systematically, but donors' levels deeper than 0.1 eV were 0.4 eV from measured ones on average, and anion vacancies' 0.6 eV, and localised holes were up to 0.8 eV too deep; formation energies were 0.5 eV off for Schottky and Frenkel pairs, nearly all in halides, and a like calculation of neutral oxygen vacancies was 0.8 eV off; those tests had no larger supercell."}, "notes": ["Charges from 0 to −2 were calculated, in a supercell of 70 atoms whose images lie 9.7 Å apart. There, at one mean-value k-point, away from Γ, VASP relaxed 28 defect structures with PBEsol, and then, with r²SCAN, the best at each charge that the defect held. A relaxation stops, often at its first step in the second functional, once it is predicted to gain under 4 meV more in the first or 8 meV in the second, and that gain is counted. One that runs out of steps may have up to 50 meV left. The size correction (after Kumagai and Oba) uses a static permittivity of 20 to 47 by axis.", "The remaining notes are on the crystal's structure and ground state.", "In a wide-gap oxide of Ti, V, Nb, Ta, Mo or W, the gap in r²SCAN is typically 0 to 15% below the measured edge of absorption, by our tests."], "caution": "Some of these results are doubtful; see the notes after them.", "structure": {"cell": {"a": 12.82, "b": 4.867, "c": 5.534, "beta": 103.83}, "sites": [["Ta", "8f", 0.1403, 0.2463, 0.2653], ["O", "4e", 0, 0.1032, 0.25], ["O", "8f", 0.1103, 0.4452, 0.975], ["O", "8f", 0.2049, 0.0707, 0.6276]], "relaxed_in": "r²SCAN", "starting_structure": "a calculated one from the Open Quantum Materials Database"}, "values": {"host_band_gap_eV": 4.69, "stable_charges": [0, -1, -2], "further_charges_may_be_stable": true, "transition_levels": [{"charges": "0/-1", "above_valence_band_eV": null, "below_conduction_band_eV": null}, {"charges": "-1/-2", "above_valence_band_eV": 1.18, "below_conduction_band_eV": 3.51, "kind": "hole localised at the defect"}], "formation_energy_with_fermi_level_at_valence_band_top_eV": {"0": 4.76, "-1": 5.61, "-2": 6.8}, "formation_energy_with_fermi_level_in_mid_gap_eV": 2.11, "growth_for_these_energies": {"favours_the_defect": "most", "chemical_potentials_from_elements_at_0_K_eV": {"Y": -9.05, "Ta": -8.07}, "in_equilibrium_with": ["O₂ gas at 1000 K and 1 bar", "solid YTa₇O₁₉ from the Materials Project"]}, "unpaired_electrons": {"0": 0, "-1": 1, "-2": 0}, "capture_of_a_carrier": {"charge_before": -1, "captures": "electron", "zero_phonon_line_eV": 3.51, "relaxation_energy_eV": 1.38, "mean_phonon_energy_meV": 54, "huang_rhys_factor": 25.7, "classical_barrier_to_nonradiative_capture_eV": 0.82, "emission_peak_if_radiative_eV": 2.13, "emission_width_at_300_K_eV": 0.73}}, "ground_state": {"method": "r²SCAN", "program": "our DFT code", "energy_above_hull_meV_per_atom": 0, "magnetic_order": "none"}, "notes_on_the_results": {"notes": ["Aligned by the mean electrostatic potential, HSE06's valence-band top lies 0.72 eV below r²SCAN's, and its conduction-band bottom 0.33 eV above r²SCAN's, whose gap is 3.64 eV with the supercell's settings. These values leave out spin–orbit coupling, which narrows the ground state's gap by 0.04 eV. Unless it is said below, a deep level stays put while those edges move, so its depth changes by that edge's shift.", "With r²SCAN, VASP also relaxed the states that are stable or nearly so in a larger supercell, of 168 atoms whose images lie 12.8 Å apart, and corrected them likewise. That changed their energies by +0.03 eV at 0, −0.02 eV at −1 with the hole trapped and +0.05 eV at −2. The results include those changes, while the structures, the relaxation that follows a capture and any other state's energy are the first cell's. Counting from the valence-band top, the first cell alone gave (0/−1) unsettled at 0.91 eV; (−1/−2) at 1.11 eV.", "The level (0/−1) isn't settled, since if the localised hole comes out too deep, it comes out too near the valence band. The crossing (0/−2) doesn't depend on that, and lies 1.02 eV above the valence-band top. At the level (−1/−2) the hole is localised on a single O (one with 1 Ta and 1 Y neighbours). Its energy is taken from the orbital that it empties, in the distorted cell with that orbital filled, since r²SCAN would spread it out, and moves with the valence-band top from r²SCAN to HSE06.", "At a charge of −2, it has 6 O at 2.10 to 2.34 Å, where Ta had 6 O at 1.84 to 2.15 Å. At a charge of 0, it has 6 O at 2.09 to 2.39 Å, where Ta had 6 O at 1.84 to 2.15 Å, and lies 0.3 Å off the site, and one O atom has moved 0.8 Å off its site, and two O have formed a bond of 1.50 Å. At a charge of −1 the defect has the localised hole. 71% of its orbital is on one O, with 14% in all on two more O nearby. The first O's bond to Ta, of 1.81 Å, lengthens by 0.18 Å, and its bond to Y, of 2.10 Å, lengthens by 0.08 Å.", "At a charge of −1 the defect can capture an electron from the conduction-band bottom, which frees 3.51 eV. The atoms then move, by 3.2 amu^½ Å in mass-weighted distance, and give 1.38 eV to phonons, so the emission peaks at 2.13 eV. Of that relaxation, 0.37 eV is the correction for the cell's size, mostly for the ions' polarisation beyond it. The motion and its forces are only those within the cell. By the forces that set off that motion, the phonons' mean energy is 54 meV, and so the Huang–Rhys factor is 26. That makes the band 0.64 eV wide at half its height in the cold, and 0.73 eV at 300 K. The two states' parabolas cross 0.82 eV up, which is the classical barrier to capture without light. Any error in HSE06's gap passes into these energies. Stiff modes rule the phonons' mean energy, so the Huang–Rhys factor is a lower bound. In our tests in GaN, this method's emission peaks were 0.15 to 0.9 eV too low.", "At a charge of 0 at least one starting structure didn't settle, or rearranged the whole cell, and is left out. No run was made at a positive charge, since the search stops where PBEsol shows no level of the defect's own for more holes, so such a state isn't ruled out.", "By this method a hole also traps itself in the perfect crystal, by 0.51 eV, so no more than the rest of its depth binds it to the defect.", "These numbers aren't settled, and are only for information. Counted from the valence-band top, the runs put the level (0/−1) at 0.85 eV.", "O₂ is taken as no richer than at 1000 K and 1 bar, and all else is at 0 K. With the Fermi level less than 1.29 eV below the conduction-band bottom its energy is below zero, so it would form until it had pushed the Fermi level back.", "The charge −1 is stable by only 0.17 eV, which is within this method's error, so it may not be stable at all. This Y has no valence electron left to give once the defect's charge is −2, so at 0 the further holes are on the host's atoms. Only the nearest neighbours are listed, so longer bonds may be left out. Where Y has a partly filled d shell, its levels are less sure, since r²SCAN misplaces such a shell. In such a compound of Ta, HSE06's gap may be too wide as well as too narrow, and the levels' depths err with it. The edges' error also passes into the formation energies of charged states, and of those with a shallow or localised carrier.", "The functionals r²SCAN and HSE06 agree that this defect can turn negative (an acceptor level), and that it is stable at a charge of 0, −1 and −2. A level counts here however deep it is, and needn't dope the crystal. Further charges may be stable in each. The one level that can be compared is (−1/−2): r²SCAN and HSE06 put it 25% and 25% of the way up their gaps, and differ by under 1% of the gap. Levels that aren't settled in r²SCAN are left out of this comparison, and the functionals may differ more on those. These results aren't independent: the hybrid starts from r²SCAN's structures and spins and tries no other charge, and r²SCAN takes HSE06's band edges. The defect wasn't calculated in DD-RSH-CAM.", "Across a series of dopants on Ta's site in this crystal, r²SCAN, HSE06 and DD-RSH-CAM mostly agree on the trend of the levels that all three give as values. Among 12 dopants, 37 pairs of those levels have the same charges and lie at least 5% of the gap apart in some functional, and all three put 31 of these pairs in the same order. That leaves out any level that one of them doesn't settle, on which they may agree less. On whether a dopant can turn positive, negative, both or neither anywhere in the gap, they agree for 11 of the 12 whose stable charges all three give."]}, "run_times": {"this_property": ["Our DFT code, r²SCAN single point (14 atoms, 60 k-points): 4 s on 4 vCPUs (AMD EPYC).", "Our DFT code, HSE06 single point with band energies (14 atoms, 36 k-points, bands at 7 k-points): 61 s on 16 vCPUs (AMD EPYC).", "Our DFT code, r²SCAN single point with band energies (14 atoms, 120 k-points, bands at 4 k-points): 8 s on 4 vCPUs (AMD EPYC).", "Our DFT code, r²SCAN DFPT Γ-point phonons, permittivity and Born charges with their ground state (14 atoms, 60 k-points, further k-points of its own for the field's response): 23 s on 16 vCPUs (AMD EPYC).", "pydefect, finite-size charge corrections, 17 runs: 1 to 4 s each on 4 vCPUs (AMD EPYC), summing to 42 s.", "Its runs, timed or not, include those on the perfect crystal, and any on an element, but not those behind its hull of competing phases."]}}